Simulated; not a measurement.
{"formula": "SrMnAgP", "space_group": "P4/nmm", "property": "Bader charges", "method": {"name": "r²SCAN, with Bader's analysis of the density", "program": "our DFT code", "known_error": "In our tests on over 100 crystals, our DFT code's and VASP's mean charges of an element differed by 0.01 e in the median, and by about 0.3 e at most, in perchlorates, where our DFT code's match a calculation with all the electrons."}, "notes": ["A Bader charge is not an oxidation state: in a salt it's usually smaller, and in an alloy it also counts how the atoms share the space.", "Our own script averages the atoms' charges, and gives any maximum of the density on a bond between two like atoms of a non-metal or metalloid to those atoms.", "Electrons between the atoms, as in an electride, count as an atom's unless the density has a maximum there.", "The remaining notes are on the crystal's structure and ground state.", "r²SCAN can give a metal moments that are too large, or that the real one lacks, and can choose the wrong order."], "values": {"mean_charges_e": {"Sr": 1.4, "Mn": 0.74, "Ag": -0.52, "P": -1.62}, "mean_basin_volumes_Å3": {"Sr": 20.0, "Mn": 12.6, "Ag": 27.8, "P": 27.8}}, "structure": {"origin_choice": 2, "cell": {"a": 3.939, "c": 11.375}, "sites": [["Sr", "2c", 0.25, 0.25, 0.2609], ["Mn", "2a", 0.75, 0.25, 0], ["Ag", "2b", 0.75, 0.25, 0.5], ["P", "2c", 0.25, 0.25, 0.8747]], "relaxed_in": "r²SCAN", "starting_structure": "a calculated one from the Alexandria database"}, "ground_state": {"method": "r²SCAN", "program": "our DFT code", "energy_above_hull_meV_per_atom": 67, "magnetic_order": "antiferromagnetic"}, "run_times": {"this_property": ["Our DFT code, r²SCAN single point with Bader charges (8 atoms, 648 k-points, spin-polarised): 35 s on 16 vCPUs (AMD EPYC)."]}}